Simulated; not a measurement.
{"material": "amorphous SiO₂/largely crystalline HfO₂ with an oxide layer of 75% P and 25% Nb", "family": "dipole layers between amorphous silica and largely crystalline hafnia", "design": {"dopant": "Nb", "codopant": "P", "share": 75}, "added_cations_1e14_per_cm2": {"Nb": 1.81, "P": 5.44}, "method": "Learned potentials made this structure. NEP89 quenched the two films, and PET-MAD relaxed them, and then, with every mass set to 25 u, melted the middle of the stack at 5000 K, held it at 3200 K for 4.5 ps, cooled it to 1400 K in 9 ps and then to 100 K, and relaxed it. r²SCAN at 500 eV (PAW, Γ point, dipole correction) then relaxed it for up to 12 steps, towards 0.12 eV/Å. Atoms tagged 0 stayed where the potentials put them, and those tagged 2 moved as one body. The undoped stacks' and crystalline oxides' values were calculated beforehand in the DFT code, with the same PAW files. A threshold shift is the vacuum step of a blank, which is the same stack with a layer of HfO₂, less this stack's. Each film's order is measured by the strongest Bragg peak of its outermost 12 cations, which is 1 in a perfect crystal. With only that many atoms, even a glass has a sizeable peak by chance. They are mostly atoms that are held during the melt, so either film can be less ordered nearer the layer. A cell counts only if a chain of bonds to oxygen joins the silica to the hafnia. By our own rule, a bond is within 1.25 times the sum of two covalent radii, or 3.1 Å for Ag, Cd, Hg, Tl, Pb, Bi and Po. This test wasn't applied to the blank's cells, or to those of the check against measurements. In trials with P alone, no chain of bonds joined the silica to the hafnia in 3 of 16 cells. The shift of such a cell is that of two separate faces with the oxide between them, and not of a bonded gate stack.", "check_against_measurements": "This method missed its check: for six elements, differences between mean shifts were 0.32 V off, where 0.25 was allowed and predicting no change gives 0.44. That supports a large change's direction, and not its size. The other quantities are unchecked. No measured shift was compared for Nb. No measured shift was compared for P.", "limits": "There is no silicon channel, gate metal or fixed charge, and the layer was put at the interface by hand. The potentials have no explicit long-range electrostatics. PET-MAD's energies favour large dipoles more than r²SCAN's do, so it probably exaggerates differences between layers. The slab's free faces can set its gap. The melt's height is fixed by an assumed volume for each oxide, which the added thickness mostly repeats.", "zero_of_the_shifts": "The blank only adds HfO₂ to HfO₂, which should shift nothing, yet its vacuum step lies 0.26 ± 0.05 V from that of the stack with no layer, for an unknown cause. So the zero of these shifts is unsure by about that much, and those from the blank were mostly more negative than the measured ones.", "threshold_shift_of_all_cells_V": {"mean": -0.595, "standard_error": 0.086, "cells": 114, "mean_from_the_stack_with_no_layer": -0.318}, "r2SCAN": {"vacuum_step_hafnia_less_silica_eV": -2.852, "slab_gap_eV": 0.317, "highest_filled_state_shares": {"O": 0.93, "Si": 0.07, "Hf": 0.0, "P": 0.0, "Nb": 0.0}, "lowest_empty_state_shares": {"O": 0.31, "Si": 0.01, "Hf": 0.02, "P": 0.01, "Nb": 0.64}, "threshold_shift_V": 1.836, "largest_force_left_eV_per_angstrom": 0.103, "dopants": {"Nb": {"effective_coordination_number": 3.9, "oxygen_bond_angstrom": 1.859, "share_of_its_oxygens_on_Si": 0.25, "share_of_its_oxygens_on_Hf": 0.12}, "P": {"effective_coordination_number": 3.91, "oxygen_bond_angstrom": 1.532, "share_of_its_oxygens_on_Si": 0.04, "share_of_its_oxygens_on_Hf": 0.78}}, "strongest_Bragg_peak_of_the_outermost": {"Hf": 1.0, "Si": 0.59}, "fewest_bonds_to_cut_to_part_the_films": 5, "Si_O_Si_bridges": 45, "oxygens_on_one_Si": 6, "O_O_bonds": 0}, "structure_from_the_learned_potentials": {"cell_angstrom": [10.5, 10.5, 30.0], "elements": "O Si O O O Si Si Si Si O O Si O O O O Si O O O O O O Si O Si O O O O O Si O O O O Si O O Si O O Si O Si Si O O O Si Si Si Si O Si Si O Si O O O Si Si O O O O O O O O O O Hf O O O Hf Hf Hf O O O Hf O O O O Hf Hf Hf Hf O Hf Hf O O O O O Hf Hf O O O Hf Hf Hf O O O O O O O Hf O O O O O O O Hf O O Hf Hf Hf O O Hf O O O O Hf O O O O O O Hf P O O O O O O O O O O O O O P O Nb O O P O P P O O P O Nb", "tags": "1001110111111100000110001101011101111010101110000101000111010000011100012222111221212111111121221122212122212222111211122112121221112211221122121111111111111111111111111111", "positions_angstrom": [[9.861, 9.165, 18.783], [4.524, 10.298, 5.733], [1.972, 4.996, 6.279], [3.027, 1.224, 12.208], [3.009, 4.455, 10.889], [3.878, 1.276, 10.77], [3.104, 3.962, 6.849], [9.957, 6.113, 11.915], [6.356, 7.859, 9.963], [0.87, 8.397, 10.328], [8.628, 5.461, 12.603], [0.539, 8.768, 11.891], [2.435, 3.678, 13.395], [0.995, 3.529, 9.345], [4.598, 0.019, 7.371], [3.506, 0.895, 5.07], [0.924, 6.164, 6.744], [7.426, 4.479, 6.126], [9.435, 8.549, 8.443], [0.742, 5.145, 12.123], [7.461, 8.706, 10.89], [1.912, 10.171, 6.674], [0.801, 6.593, 8.313], [9.848, 1.529, 6.077], [10.42, 7.478, 12.663], [7.166, 4.83, 12.231], [3.828, 8.836, 5.509], [7.697, 0.718, 11.994], [4.62, 3.964, 6.182], [3.405, 2.318, 9.688], [5.224, 7.12, 10.88], [10.421, 7.517, 9.302], [3.237, 8.404, 8.027], [5.367, 1.618, 11.348], [5.968, 5.757, 12.882], [3.318, 6.058, 12.714], [3.066, 8.823, 13.726], [7.57, 10.186, 7.326], [7.012, 3.283, 12.736], [2.565, 8.672, 6.553], [9.806, 9.821, 11.868], [9.697, 3.078, 6.484], [6.576, 1.762, 12.409], [7.065, 6.686, 9.066], [4.755, 6.761, 12.375], [2.15, 1.126, 5.953], [9.974, 0.565, 7.39], [9.91, 5.659, 6.36], [6.497, 2.114, 6.713], [2.537, 3.718, 9.506], [7.138, 0.727, 6.143], [8.384, 10.059, 11.109], [8.919, 4.444, 6.832], [8.658, 4.427, 8.45], [4.135, 9.626, 8.656], [7.267, 5.046, 9.1], [5.561, 8.923, 9.077], [2.318, 4.878, 12.242], [6.092, 4.233, 8.328], [1.898, 9.265, 12.663], [2.488, 2.455, 6.848], [8.942, 10.105, 8.208], [6.124, 3.7, 6.785], [1.508, 7.546, 6.07], [8.492, 1.073, 5.298], [7.099, 4.664, 10.649], [8.675, 0.219, 9.671], [9.643, 6.509, 10.355], [3.309, 4.565, 8.314], [6.03, 0.002, 5.197], [0.724, 1.404, 5.22], [3.67, 10.35, 10.023], [3.575, 2.713, 23.112], [5.325, 3.83, 23.394], [0.078, 5.24, 22.912], [5.318, 5.201, 24.863], [5.119, 3.792, 17.423], [5.16, 7.496, 18.882], [6.833, 4.918, 20.629], [7.078, 1.247, 24.503], [7.076, 10.49, 22.921], [7.054, 8.484, 19.574], [1.824, 10.451, 24.875], [7.019, 4.448, 17.09], [7.072, 7.964, 23.104], [6.648, 6.095, 15.832], [8.916, 9.218, 21.304], [6.485, 8.237, 17.272], [3.576, 5.708, 20.879], [3.503, 9.783, 20.285], [8.976, 2.638, 19.666], [1.973, 2.578, 19.933], [3.563, 5.241, 22.912], [4.87, 9.414, 16.362], [8.828, 3.829, 23.397], [8.822, 5.204, 24.864], [0.221, 1.594, 20.417], [5.193, 4.061, 21.177], [8.83, 10.451, 24.873], [5.325, 10.452, 24.877], [5.322, 9.082, 23.404], [7.124, 10.023, 20.871], [3.572, 10.489, 22.92], [1.761, 9.265, 21.28], [0.077, 2.714, 23.114], [3.568, 6.492, 24.497], [1.826, 3.831, 23.4], [0.109, 10.146, 20.771], [0.077, 10.491, 22.916], [0.071, 7.965, 23.107], [5.329, 2.394, 24.923], [1.818, 7.644, 24.927], [8.523, 3.883, 21.219], [9.581, 1.994, 17.799], [5.235, 9.509, 21.251], [3.576, 1.244, 24.503], [4.563, 9.565, 18.454], [8.542, 7.67, 16.32], [6.346, 8.5, 14.959], [1.828, 2.394, 24.93], [5.323, 7.641, 24.925], [7.412, 3.68, 18.909], [3.286, 1.238, 20.259], [7.07, 6.494, 24.493], [0.78, 5.5, 17.698], [7.068, 5.24, 22.908], [2.259, 6.818, 16.326], [8.823, 9.082, 23.4], [0.077, 1.243, 24.504], [7.905, 1.04, 20.024], [8.985, 1.439, 15.057], [8.368, 7.624, 18.414], [7.079, 2.715, 23.11], [8.818, 7.644, 24.924], [3.512, 7.683, 20.013], [6.929, 6.082, 18.571], [1.821, 9.082, 23.4], [3.571, 7.965, 23.113], [1.236, 8.085, 17.537], [2.339, 3.967, 21.185], [1.822, 5.202, 24.874], [8.826, 2.394, 24.93], [5.518, 6.504, 20.706], [0.071, 6.496, 24.497], [0.397, 5.5, 19.286], [1.528, 10.204, 18.895], [4.422, 8.217, 13.058], [2.363, 7.741, 14.688], [3.168, 4.988, 16.426], [1.407, 1.384, 14.802], [0.174, 4.006, 19.492], [6.101, 1.222, 13.909], [2.775, 3.308, 18.216], [4.041, 7.591, 16.932], [5.772, 0.758, 16.323], [0.309, 10.199, 16.654], [0.522, 3.499, 16.087], [0.514, 5.896, 15.391], [3.748, 4.358, 17.686], [3.629, 9.989, 14.781], [10.3, 1.585, 16.12], [4.328, 2.386, 15.109], [6.751, 2.988, 15.646], [0.002, 4.885, 16.37], [1.521, 6.115, 20.029], [7.043, 7.566, 15.927], [5.797, 1.867, 15.281], [9.593, 6.303, 19.368], [3.959, 5.456, 18.777], [0.654, 9.426, 17.909], [9.028, 4.862, 16.723], [2.844, 1.961, 13.909]]}, "structure_after_r2SCAN": {"cell_angstrom": [10.5, 10.5, 30.0], "elements": "O Si O O O Si Si Si Si O O Si O O O O Si O O O O O O Si O Si O O O O O Si O O O O Si O O Si O O Si O Si Si O O O Si Si Si Si O Si Si O Si O O O Si Si O O O O O O O O O O Hf O O O Hf Hf Hf O O O Hf O O O O Hf Hf Hf Hf O Hf Hf O O O O O Hf Hf O O O Hf Hf Hf O O O O O O O Hf O O O O O O O Hf O O Hf Hf Hf O O Hf O O O O Hf O O O O O O Hf P O O O O O O O O O O O O O P O Nb O O P O P P O O P O Nb", "tags": "1001110111111100000110001101011101111010101110000101000111010000011100012222111221212111111121221122212122212222111211122112121221112211221122121111111111111111111111111111", "positions_angstrom": [[9.402, 8.997, 18.71], [4.524, 10.298, 5.733], [1.972, 4.996, 6.279], [2.872, 1.2, 12.158], [3.051, 4.385, 10.893], [3.761, 1.282, 10.724], [3.104, 3.962, 6.849], [9.912, 6.094, 11.88], [6.329, 7.842, 9.962], [0.796, 8.382, 10.349], [8.639, 5.352, 12.584], [0.397, 8.763, 11.883], [2.25, 3.638, 13.368], [0.927, 3.682, 9.391], [4.598, 0.019, 7.371], [3.506, 0.895, 5.07], [0.924, 6.164, 6.744], [7.426, 4.479, 6.126], [9.435, 8.549, 8.443], [0.771, 5.244, 12.09], [7.42, 8.687, 10.902], [1.912, 10.171, 6.674], [0.801, 6.593, 8.313], [9.848, 1.529, 6.077], [10.25, 7.486, 12.649], [7.149, 4.795, 12.218], [3.828, 8.836, 5.509], [7.556, 0.708, 11.966], [4.62, 3.964, 6.182], [3.255, 2.282, 9.63], [5.192, 7.107, 10.881], [10.393, 7.494, 9.289], [3.237, 8.404, 8.027], [5.224, 1.671, 11.339], [6.014, 5.795, 12.88], [3.379, 5.918, 12.766], [2.882, 8.693, 13.692], [7.57, 10.186, 7.326], [6.904, 3.263, 12.755], [2.565, 8.672, 6.553], [9.708, 9.857, 11.886], [9.697, 3.078, 6.484], [6.444, 1.757, 12.384], [7.05, 6.672, 9.08], [4.74, 6.725, 12.37], [2.15, 1.126, 5.953], [9.974, 0.565, 7.39], [9.91, 5.659, 6.36], [6.497, 2.114, 6.713], [2.457, 3.744, 9.483], [7.138, 0.727, 6.143], [8.298, 10.067, 11.096], [8.919, 4.444, 6.832], [8.658, 4.427, 8.45], [4.135, 9.626, 8.656], [7.267, 5.035, 9.098], [5.553, 8.923, 9.086], [2.311, 4.847, 12.198], [6.092, 4.233, 8.328], [1.747, 9.249, 12.674], [2.488, 2.455, 6.848], [8.942, 10.105, 8.208], [6.124, 3.7, 6.785], [1.508, 7.546, 6.07], [8.492, 1.073, 5.298], [7.08, 4.627, 10.642], [8.631, 0.216, 9.666], [9.594, 6.485, 10.328], [3.309, 4.565, 8.314], [6.03, 0.002, 5.197], [0.724, 1.404, 5.22], [3.64, 10.329, 10.023], [3.06, 2.509, 23.057], [4.81, 3.626, 23.338], [-0.437, 5.036, 22.857], [4.804, 4.997, 24.807], [4.656, 3.707, 17.347], [4.682, 7.353, 18.885], [6.339, 4.717, 20.582], [6.563, 1.043, 24.448], [6.561, 10.286, 22.866], [6.571, 8.291, 19.605], [1.309, 10.247, 24.82], [6.566, 4.354, 17.054], [6.558, 7.76, 23.049], [6.194, 6.017, 15.833], [8.405, 9.074, 21.25], [6.078, 8.122, 17.3], [3.072, 5.534, 20.838], [3.004, 9.633, 20.288], [8.497, 2.464, 19.572], [1.467, 2.406, 19.842], [3.048, 5.037, 22.857], [4.508, 9.328, 16.414], [8.314, 3.625, 23.341], [8.307, 4.999, 24.808], [-0.282, 1.427, 20.38], [4.711, 3.847, 21.129], [8.316, 10.247, 24.818], [4.811, 10.248, 24.821], [4.808, 8.878, 23.348], [6.617, 9.885, 20.813], [3.057, 10.285, 22.864], [1.239, 9.082, 21.234], [-0.437, 2.51, 23.059], [3.054, 6.288, 24.442], [1.311, 3.627, 23.345], [-0.393, 9.985, 20.712], [-0.438, 10.287, 22.86], [-0.444, 7.761, 23.052], [4.814, 2.19, 24.868], [1.303, 7.44, 24.872], [8.023, 3.664, 21.175], [9.204, 1.915, 17.724], [4.744, 9.325, 21.223], [3.062, 1.04, 24.448], [4.137, 9.458, 18.488], [8.126, 7.541, 16.348], [5.983, 8.44, 14.988], [1.313, 2.189, 24.875], [4.808, 7.437, 24.87], [6.938, 3.53, 18.852], [2.769, 1.083, 20.247], [6.555, 6.29, 24.437], [0.329, 5.396, 17.718], [6.553, 5.036, 22.853], [1.879, 6.736, 16.226], [8.308, 8.878, 23.344], [-0.438, 1.038, 24.448], [7.404, 0.876, 19.923], [8.622, 1.377, 14.969], [7.891, 7.468, 18.432], [6.564, 2.511, 23.054], [8.304, 7.44, 24.869], [3.029, 7.536, 19.988], [6.443, 5.933, 18.571], [1.306, 8.878, 23.345], [3.056, 7.76, 23.058], [0.826, 8.005, 17.425], [1.847, 3.76, 21.113], [1.307, 4.998, 24.819], [8.312, 2.19, 24.875], [5.003, 6.301, 20.688], [-0.444, 6.292, 24.442], [-0.081, 5.36, 19.284], [1.044, 10.077, 18.856], [4.264, 8.169, 13.021], [2.148, 7.536, 14.556], [2.684, 4.869, 16.381], [1.082, 1.355, 14.755], [-0.314, 3.867, 19.472], [5.906, 1.16, 13.856], [2.328, 3.121, 18.135], [3.627, 7.483, 16.943], [5.482, 0.623, 16.271], [-0.151, 10.121, 16.611], [0.058, 3.475, 16.002], [0.048, 5.895, 15.418], [3.266, 4.218, 17.629], [3.329, 9.815, 14.835], [9.94, 1.523, 16.019], [4.046, 2.224, 15.034], [6.418, 2.875, 15.657], [-0.453, 4.844, 16.363], [1.034, 5.964, 20.055], [6.637, 7.472, 15.936], [5.518, 1.733, 15.226], [9.113, 6.157, 19.399], [3.437, 5.286, 18.752], [0.193, 9.309, 17.836], [8.577, 4.808, 16.743], [2.545, 1.907, 13.835]]}, "notes_on_the_results": {"note": "This is one small cell. Its step scatters from cell to cell by 0.6 to 1.2 V, depending on the layer, so only the mean of many is a prediction. A state's shares are as the DFT code divides it among the atoms, and another division would give other shares. In 30 of the 114 cells in the mean, cutting 3 bonds or fewer would part the two films. The other 84 have a mean shift of −0.62 ± 0.10 V."}, "run_times": ["melt and quench of 2 cells with the learned potential PET-MAD, 64 runs (172 atoms): 2,128 to 6,033 s each on 4 vCPUs (AMD EPYC, Intel Xeon).", "r²SCAN relaxation, 127 runs (172 atoms): 105 to 955 s each on 16 vCPUs (AMD EPYC, Intel Xeon).", "HSE06 single point, 3 runs (172 atoms): 422 to 523 s each on 16 vCPUs (AMD EPYC, Intel Xeon)."]}